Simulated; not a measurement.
{"formula": "Cu2ZrTe2Se", "space_group": "C2/m", "property": "orbital make-up of the electronic states", "method": {"name": "r²SCAN, with Löwdin's projections of the states", "program": "our DFT code", "known_error": "In our tests on 61 crystals, our DFT code and VASP agreed within 0.05 eV on a centre and 1 point on a share nine times in ten, but another choice of orbitals often changes a share by 10 to 60% of itself, and typically moves a centre by 0.1 eV, or by 0.3 for an early metal's d and 0.7 for a metal's p."}, "notes": ["Our DFT code projects the states on free atoms' orbitals, made orthogonal by Löwdin's method, and our own script averages over energy, so counts and shares are approximate.", "A shell's centre is the mean energy of the middle 80% of its filled states, over all its element's atoms, and its marks are the means around their 10% and 90% points. Its count includes its share of the bonds, so a formally empty shell has one too.", "Energies are from the Fermi level, and states are counted down to −12 eV, or −17 for Zr 4d, Te 5s, Te 5p and Se 4p. A shell may have gaps between its marks, so its centre is a mean and needn't be a level. Weight in a distant band can pull a mark far out, and the centre too.", "Densities of states are of both spins, and are converged to about 5%, except beside narrow peaks and in dips. Those at the Fermi level are averaged over about 0.1 eV, so beside a steep edge they take in its tail.", "The rest of the states lies in shells that aren't named, such as most elements' outer s, or in no orbital, as between the atoms. Most metals' empty p shells aren't projected on, so their neighbours' counts and shares take in part of that weight.", "These states are calculated without spin–orbit coupling, which would split Se 4p and Te 5p.", "The remaining notes are on the crystal's structure and ground state.", "r²SCAN puts Cu's and Ag's filled d levels too high, so such a compound's gap is typically 0.6 to 1.1 eV too narrow, and can close."], "structure": {"cell": {"a": 20.601, "b": 4.03, "c": 7.266, "beta": 102.05}, "sites": [["Cu", "4i", 0.0516, 0, 0.1434], ["Cu", "4i", 0.2853, 0, 0.5801], ["Zr", "4i", 0.3559, 0, 0.9633], ["Te", "4i", 0.0716, 0, 0.7989], ["Te", "4i", 0.2503, 0, 0.2186], ["Se", "4i", 0.4065, 0, 0.6735]], "relaxed_in": "r²SCAN", "starting_structure": "a calculated one from the Open Quantum Materials Database"}, "values": {"filled_shells": {"Cu 3d": {"electrons_per_atom": 9.8, "centre_eV": -2.93, "lower_mark_eV": -4.2, "upper_mark_eV": -1.7}, "Zr 4d": {"electrons_per_atom": 2.9, "centre_eV": -3.17, "lower_mark_eV": null, "upper_mark_eV": -1.3}, "Te 5s": {"electrons_per_atom": 1.8, "centre_eV": -11.81, "lower_mark_eV": -12.5, "upper_mark_eV": -8.6}, "Te 5p": {"electrons_per_atom": 4.5, "centre_eV": -3.36, "lower_mark_eV": -5.5, "upper_mark_eV": -1.3}, "Se 4p": {"electrons_per_atom": 4.6, "centre_eV": -3.56, "lower_mark_eV": -5.4, "upper_mark_eV": -1.3}}, "states_at_the_fermi_level_per_eV_per_atom": 0.025, "mean_states_per_eV_per_atom_in_ranges_from_the_fermi_level": {"−1.5 to 0 eV": 0.42, "−0.3 to 0 eV": 0.025, "0 to 0.3 eV": 0.053, "0 to 1.5 eV": 0.39}, "shares_at_the_fermi_level_percent": {"Zr 4d": 50, "Te 5p": 31, "Cu 3d": 10, "Se 4p": 2, "the rest": 6}, "states_at_the_fermi_level_per_eV_per_atom_of_its_element": {"Cu 3d": 0.007, "Zr 4d": 0.075, "Te 5s": 0.0, "Te 5p": 0.023, "Se 4p": 0.003}}, "ground_state": {"method": "r²SCAN", "program": "our DFT code", "energy_above_hull_meV_per_atom": 21, "magnetic_order": "none"}, "notes_on_the_results": {"notes": ["Part of Zr 4d lies far down, among the s bands, which pull its lower mark down to −7.9 eV, so that isn't given as a value.", "Within 1.5 eV of the Fermi level the density of states, per eV and atom and averaged over about 0.1 eV, is highest (1.06) at the lower end of that range. Within 1.5 eV of the Fermi level it is lowest (0.016) at −0.05 eV."]}, "run_times": {"this_property": ["Our DFT code, r²SCAN single point with density of states (12 atoms, 405 k-points, 2,890-point k-mesh for the density of states): 2.4 min on 16 vCPUs (AMD EPYC)."]}}